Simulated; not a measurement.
{"formula": "C38H32O4Si4", "space_group": "P-1", "property": "relaxed structure and formation energy", "method": {"name": "r²SCAN+rVV10", "program": "dft", "known_error": "On molecular and organic crystals with hydrogen in our tests, none with a Hubbard U, it put 14 formation energies 0.1 eV per atom below their measured enthalpies, and made volumes 5% too small, on average. Its competing phases and elements may have used any of our builds. Put on one zero, their energies agreed within 0.13 meV per atom in nine of ten, but about one magnetic run in fifty ended in another state."}, "notes": ["The hull is built from a list of measured and predicted phases of these elements, in the same method. Most of those were relaxed by a learned potential and then loosely by DFT, which in a few left the potential's cell as it was.", "The formation energy leaves out zero-point energy, which matters with so much hydrogen.", "The cohesive energy is relative to free atoms, and not to free molecules.", "An organic compound can lie far above the hull and still keep, since its bonds change only over high barriers.", "The groups are judged by their atoms' distances, and leave out bonds to metals.", "A label such as H1 counts that element's sites, in the structure's order.", "Our list of phases has no other structure of this formula, so none was compared.", "In a crystal of molecules, the gap in r²SCAN+rVV10 was typically 35 to 45% narrower than by G₀W₀ in our tests."], "values": {"formation_energy_eV_per_atom": -0.234, "energy_above_hull_meV_per_atom": 150, "cohesive_energy_eV_per_atom": 5.34, "band_gap_eV": 2.89, "gap_is_direct": false, "least_direct_gap_eV": 3.05, "density_g_per_cm3": 1.44, "volume_Å3_per_atom": 9.86, "magnetic_order": "none", "covalent_groups_of_non_metals_per_formula_unit": {"C38H32O4Si4": 1}, "dimensions_of_bonding": 0, "is_polar": false, "nearest_neighbours_Å": {"H–C": 1.08, "C–C": 1.39, "Si–O": 1.63}, "neighbours": {"H1, H2, H3, H4, H5, H6, H7, H8, H9, H10, H11, H12, H13, H14, H15 and H16": "1 C at 1.08 to 1.09 Å", "Si1 and Si2": "2 O at 1.63 to 1.64 Å (108° apart) and 2 C at 1.84 to 1.86 Å [SiO₂C₂ tetrahedron, angles 93 to 118°]", "C1 and C6": "3 C at 1.39 to 1.48 Å", "C2, C4, C8, C9, C10, C11, C12, C14, C15, C16, C17, C18 and C19": "1 H at 1.08 to 1.09 Å and 2 C at 1.39 to 1.40 Å (C–C–C 120 to 121°)", "C3, C5 and C7": "2 C at 1.39 to 1.41 Å (118 to 119° apart) and 1 Si at 1.86 Å", "C13": "3 H at 1.09 Å and 1 Si at 1.84 Å", "O1 and O2": "2 Si at 1.63 to 1.64 Å (146 to 151° apart)"}, "shortest_distances_of_other_pairs_Å": {"Si–Si": 3.13}, "lowest_mixture_of_other_formulas": [{"formula": "CH4", "space_group": "I-43m", "share_of_atoms": 0.513, "formation_energy_eV_per_atom": -0.258, "structure_is_from": "the Materials Project"}, {"formula": "C", "share_of_atoms": 0.359}, {"formula": "SiO2", "space_group": "P3_221", "share_of_atoms": 0.077, "formation_energy_eV_per_atom": -3.055, "structure_is_from": "the Materials Project"}, {"formula": "SiC", "space_group": "P6_3mc", "share_of_atoms": 0.051, "formation_energy_eV_per_atom": -0.324, "structure_is_from": "the Materials Project"}], "energy_above_that_mixture_meV_per_atom": 150}, "structure": {"cell": {"a": 8.569, "b": 8.6, "c": 10.785, "alpha": 89.5, "beta": 81.22, "gamma": 78.24}, "sites": [["H", "2i", -0.0094, 0.5188, 0.296], ["H", "2i", 0.0253, 0.6945, 0.8936], ["H", "2i", 0.2074, 0.3441, 0.0255], ["H", "2i", 0.2445, 0.5843, 0.1919], ["H", "2i", 0.258, 0.4936, 0.5093], ["H", "2i", 0.2557, 0.0763, 0.4135], ["H", "2i", 0.2776, 0.7765, 0.8101], ["H", "2i", 0.2784, 0.5647, 0.6576], ["H", "2i", 0.2898, 0.9897, 0.1647], ["H", "2i", 0.3756, 0.6382, 0.5203], ["H", "2i", 0.3919, 0.164, 0.5819], ["H", "2i", 0.413, 0.9211, 0.9445], ["H", "2i", 0.4302, 0.7216, 0.3009], ["H", "2i", 0.4749, 0.3706, 0.9197], ["H", "2i", 0.5039, 0.3985, 0.1994], ["H", "2i", 0.5091, 0.1432, 0.3101], ["Si", "2i", 0.0382, 0.0947, 0.6866], ["Si", "2i", 0.0869, 0.7601, 0.5584], ["C", "2i", 0.0108, 0.7978, 0.0779], ["C", "2i", 0.0823, 0.7577, 0.9545], ["C", "2i", 0.0859, 0.882, 0.1551], ["C", "2i", 0.1035, 0.4354, 0.2994], ["C", "2i", 0.1034, 0.293, 0.3632], ["C", "2i", 0.1461, 0.2369, 0.864], ["C", "2i", 0.1972, 0.1872, 0.7372], ["C", "2i", 0.2263, 0.8028, 0.9075], ["C", "2i", 0.231, 0.9245, 0.1067], ["C", "2i", 0.2469, 0.473, 0.2405], ["C", "2i", 0.2452, 0.3057, 0.9282], ["C", "2i", 0.2519, 0.1887, 0.3657], ["C", "2i", 0.2653, 0.5996, 0.5613], ["C", "2i", 0.3011, 0.8857, 0.9827], ["C", "2i", 0.3498, 0.2027, 0.679], ["C", "2i", 0.3926, 0.3684, 0.2448], ["C", "2i", 0.3955, 0.2257, 0.3072], ["C", "2i", 0.3966, 0.3208, 0.8681], ["C", "2i", 0.4503, 0.2682, 0.7443], ["O", "2i", 0.0667, 0.8094, 0.4142], ["O", "2i", 0.1161, 0.9161, 0.6307]], "relaxed_in": "r²SCAN+rVV10", "before_relaxation": {"source": "a measured one from the Crystallography Open Database", "space_group": "P-1", "cell": {"a": 8.677, "b": 8.727, "c": 10.94, "alpha": 89.76, "beta": 81.67, "gamma": 77.83}, "sites": [["H", "2i", 0.0033, 0.4996, 0.2956], ["H", "2i", 0.0274, 0.7081, 0.9098], ["H", "2i", 0.2107, 0.3383, 0.0048], ["H", "2i", 0.2393, 0.56, 0.1968], ["H", "2i", 0.2508, 0.5157, 0.5107], ["H", "2i", 0.2554, 0.0915, 0.4056], ["H", "2i", 0.2669, 0.7779, 0.8337], ["H", "2i", 0.2686, 0.5728, 0.6458], ["H", "2i", 0.2804, 0.9714, 0.166], ["H", "2i", 0.3555, 0.6431, 0.5261], ["H", "2i", 0.3781, 0.1702, 0.592], ["H", "2i", 0.3939, 0.91, 0.9597], ["H", "2i", 0.4562, 0.7179, 0.3002], ["H", "2i", 0.457, 0.3679, 0.9045], ["H", "2i", 0.4818, 0.3875, 0.2032], ["H", "2i", 0.4904, 0.1519, 0.3069], ["Si", "2i", 0.0384, 0.0948, 0.6833], ["Si", "2i", 0.0826, 0.7634, 0.5601], ["C", "2i", 0.0086, 0.7998, 0.0836], ["C", "2i", 0.0778, 0.7622, 0.962], ["C", "2i", 0.0847, 0.8793, 0.1614], ["C", "2i", 0.1019, 0.4283, 0.2984], ["C", "2i", 0.1034, 0.289, 0.3615], ["C", "2i", 0.1467, 0.2334, 0.859], ["C", "2i", 0.1959, 0.1849, 0.7342], ["C", "2i", 0.2204, 0.8036, 0.9171], ["C", "2i", 0.2281, 0.9187, 0.1143], ["C", "2i", 0.2424, 0.4647, 0.2395], ["C", "2i", 0.2446, 0.3031, 0.9213], ["C", "2i", 0.2512, 0.1872, 0.3633], ["C", "2i", 0.2601, 0.6052, 0.5607], ["C", "2i", 0.2963, 0.8818, 0.9917], ["C", "2i", 0.3438, 0.2035, 0.6759], ["C", "2i", 0.3859, 0.3622, 0.2431], ["C", "2i", 0.3913, 0.2227, 0.3048], ["C", "2i", 0.3906, 0.3207, 0.8615], ["C", "2i", 0.4422, 0.2707, 0.7397], ["O", "2i", 0.06, 0.8106, 0.4187], ["O", "2i", 0.1111, 0.9168, 0.6314]]}}, "measured": ["Measured at 100 K: a = 8.677 Å, b = 8.727 Å, c = 10.940 Å, α = 89.76°, β = 81.67° and γ = 77.83° (Cai et al., Organometallics, 2014; COD 4089689). The relaxed volume is 4.0% smaller. In the measured cell, the relaxed fractional coordinates put every atom but H within 0.11 Å of its measured place, and every H within 0.27 Å. A measured place of H is often rough, above all where it was found with X-rays, which hardly see H and put it too near the atom that it is bonded to."], "notes_on_the_results": {"notes": ["DFT reaches this structure both by itself and after a learned potential has taken the relaxation's first steps. No distortion of lower symmetry was looked for, except any that an order of spins or orbitals brings, so the crystal may be unstable against one.", "Through its 2 C and 2 O, each Si shares corners with 2 Si (Si–O–Si 146 to 151°).", "The strongest bonds, judged by their lengths, form separate H₃₂Si₄C₃₈O₄ groups, and the shortest contact between those is H–H at 2.14 Å. Between atoms other than H it is C–O at 3.34 Å.", "The formation energy is relative to H₂ molecules, diamond Si, graphite and O₂ molecules.", "No moments survive from a start with parallel spins.", "The band gap is indirect, from the zone-boundary point k = (0.5, 0.5, 0) to the zone-boundary point k = (0, 0, 0.5). The least direct gap lies at a point near k = (0.1, −0.03, 0.51). Here k is in the reciprocal axes of the conventional cell."]}, "run_times": {"relaxation_and_ground_state": ["The learned potential PET-MAD, first guess at the structure, which DFT may not use (78 atoms): 39 s on 4 vCPUs (Intel Xeon).", "r²SCAN+rVV10 single point, 2 runs (78 atoms, 12 k-points, spin-polarised): 13 s each on 16 vCPUs (AMD EPYC).", "r²SCAN+rVV10 relaxation, 4 runs (78 atoms): from 19 s (8 k-points, 10 steps) to 32 s (12 k-points, 14 steps) on 16 vCPUs (AMD EPYC), summing to 1.7 min.", "r²SCAN+rVV10 single point with band energies, 3 runs (78 atoms, 18 k-points): from 15 s (bands at 15 k-points) to 42 s (bands at 96 k-points) on 16 vCPUs, summing to 97 s.", "Together these used 63 vCPU-minutes."]}}